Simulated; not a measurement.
{"material": "amorphous SiO₂/largely crystalline HfO₂ with an oxide layer of 50% Ca and 50% La", "family": "dipole layers between amorphous silica and largely crystalline hafnia", "design": {"dopant": "Ca", "codopant": "La", "share": 50}, "added_cations_1e14_per_cm2": {"Ca": 3.63, "La": 3.63}, "method": "Learned potentials made this structure. NEP89 quenched the two films, and PET-MAD relaxed them, and then, with every mass set to 25 u, melted the middle of the stack at 5000 K, held it at 3200 K for 4.5 ps, cooled it to 1400 K in 9 ps and then to 100 K, and relaxed it. r²SCAN at 500 eV (PAW, Γ point, dipole correction) then relaxed it for up to 12 steps, towards 0.12 eV/Å. Atoms tagged 0 stayed where the potentials put them, and those tagged 2 moved as one body. The undoped stacks' and crystalline oxides' values were calculated beforehand in the DFT code, with the same PAW files. A threshold shift is the vacuum step of a blank, which is the same stack with a layer of HfO₂, less this stack's.", "check_against_measurements": "This method missed its check: for six elements, differences between mean shifts were 0.32 V off, where 0.25 was allowed and predicting no change gives 0.44. That supports a large change's direction, and not its size. The other quantities are unchecked. No measured shift was compared for Ca.", "limits": "There is no silicon channel, gate metal or fixed charge, and the layer was put at the interface by hand. The potentials have no explicit long-range electrostatics. PET-MAD's energies favour large dipoles more than r²SCAN's do, so it probably exaggerates differences between layers. The slab's free faces can set its gap. The melt's height is fixed by an assumed volume for each oxide, which the added thickness mostly repeats.", "note": "This is one small glass. Its step scatters from glass to glass by 0.6 to 1.2 V, depending on the layer, so only the mean of many is a prediction. A state's shares are as the DFT code divides it among the atoms, and another division would give other shares.", "zero_of_the_shifts": "The blank only adds HfO₂ to HfO₂, which should shift nothing, yet its vacuum step lies 0.26 ± 0.05 V from that of the stack with no layer, for an unknown cause. So the zero of these shifts is unsure by about that much, and those from the blank were mostly more negative than the measured ones.", "threshold_shift_of_all_cells_V": {"mean": -0.722, "standard_error": 0.076, "cells": 127, "mean_from_the_stack_with_no_layer": -0.454}, "r2SCAN": {"vacuum_step_hafnia_less_silica_eV": 0.567, "slab_gap_eV": 3.11, "highest_filled_state_shares": {"O": 0.94, "Si": 0.01, "Hf": 0.04, "La": 0.0, "Ca": 0.02}, "lowest_empty_state_shares": {"O": 0.59, "Si": 0.35, "Hf": 0.0, "La": 0.0, "Ca": 0.06}, "threshold_shift_V": -2.185, "largest_force_left_eV_per_angstrom": 0.854, "dopants": {"Ca": {"effective_coordination_number": 4.32, "oxygen_bond_angstrom": 2.302, "share_of_its_oxygens_on_Si": 0.83, "share_of_its_oxygens_on_Hf": 0.22}, "La": {"effective_coordination_number": 5.12, "oxygen_bond_angstrom": 2.432, "share_of_its_oxygens_on_Si": 0.71, "share_of_its_oxygens_on_Hf": 0.43}}, "Si_O_Si_bridges": 38, "oxygens_on_one_Si": 20, "O_O_bonds": 0}, "structure_from_the_learned_potentials": {"cell_angstrom": [10.5, 10.5, 29.0], "elements": "O O O O O O Si Si O Si Si O Si Si O O O Si O O O O O Si O Si O O O O O O Si O O Si Si Si O Si O O O O Si O O O Si O O Si Si Si O Si O O O Si O Si O O O Si O O O Si O O O Hf O Hf O O Hf O O O O O Hf Hf O O O O O O Hf O Hf O O O O Hf O O O O O O Hf Hf Hf Hf O O Hf O O O Hf Hf O O O Hf O O O Hf Hf Hf O Hf O O O Hf Hf O O Hf O O O O O Hf La Ca O O O O La O Ca La O La Ca O O Ca O O", "tags": "010010110101110000001111100001100101110110010101000011100010001111111111211221122212122212112112111122211112121122222122212122222121121112112111111111111111111111", "positions_angstrom": [[6.141, 8.973, 7.419], [2.964, 7.161, 16.352], [9.391, 1.949, 9.178], [10.166, 5.298, 6.372], [0.982, 7.777, 10.022], [6.963, 2.756, 8.531], [8.371, 3.236, 9.365], [1.107, 0.026, 13.119], [1.742, 6.793, 5.6], [4.723, 8.85, 10.665], [8.683, 5.002, 6.979], [8.582, 0.194, 11.217], [7.284, 4.677, 11.831], [5.35, 0.109, 16.481], [5.403, 3.307, 6.573], [3.148, 7.397, 7.777], [1.824, 9.548, 8.102], [3.17, 6.574, 6.373], [3.683, 3.306, 8.551], [4.172, 9.455, 9.168], [10.366, 7.177, 12.492], [7.951, 8.246, 12.185], [2.36, 6.771, 12.221], [3.484, 3.337, 10.263], [4.79, 7.274, 10.337], [0.199, 6.823, 6.123], [8.494, 9.266, 6.695], [4.538, 7.1, 5.644], [6.724, 8.22, 5.123], [2.038, 3.523, 11.029], [2.987, 3.023, 13.436], [7.877, 6.436, 6.757], [0.592, 8.653, 8.689], [4.199, 4.779, 10.685], [10.077, 9.801, 9.172], [9.054, 0.398, 9.699], [1.183, 7.739, 11.683], [7.411, 9.765, 11.967], [7.638, 0.006, 8.933], [8.826, 7.113, 12.977], [6.21, 9.592, 10.772], [3.407, 5.007, 6.624], [8.854, 4.558, 8.552], [3.276, 4.364, 16.239], [5.357, 8.448, 6.062], [8.36, 5.59, 12.594], [4.016, 9.436, 6.404], [1.156, 1.366, 12.142], [8.147, 7.855, 5.913], [7.968, 3.675, 6.293], [6.979, 1.038, 6.585], [7.304, 10.127, 7.406], [1.632, 2.851, 12.522], [5.274, 5.801, 9.996], [6.101, 4.228, 12.816], [4.506, 4.257, 7.54], [0.11, 7.644, 7.525], [5.345, 5.358, 8.453], [3.803, 10.083, 16.543], [3.329, 9.028, 7.852], [9.567, 7.525, 5.145], [6.842, 2.643, 6.921], [7.999, 3.472, 10.911], [6.814, 0.023, 13.215], [3.947, 9.326, 11.914], [10.068, 3.414, 14.834], [4.273, 2.076, 10.837], [2.373, 0.233, 14.114], [6.718, 5.632, 10.63], [3.963, 5.848, 16.385], [1.268, 9.289, 12.094], [0.472, 3.588, 13.43], [10.335, 3.575, 23.875], [3.021, 8.684, 17.88], [10.171, 9.148, 16.398], [10.333, 10.265, 22.349], [5.084, 9.147, 22.062], [1.412, 4.992, 18.303], [4.988, 6.784, 19.732], [5.083, 6.425, 21.863], [5.084, 3.895, 22.053], [6.832, 3.576, 23.872], [3.331, 2.576, 20.065], [8.583, 9.15, 22.057], [5.136, 1.53, 19.783], [6.833, 5.014, 22.343], [10.336, 6.381, 23.815], [10.331, 1.132, 23.826], [6.976, 2.518, 19.965], [1.582, 9.145, 22.058], [1.976, 2.451, 17.963], [10.181, 4.77, 15.756], [1.583, 7.673, 23.446], [3.465, 0.083, 20.142], [3.286, 3.982, 18.58], [8.584, 3.9, 22.061], [5.107, 3.087, 18.302], [4.946, 6.077, 15.097], [8.339, 7.814, 18.039], [6.868, 9.236, 18.615], [5.091, 1.174, 21.866], [8.583, 6.428, 21.86], [3.33, 8.821, 23.877], [6.836, 10.496, 20.231], [3.114, 7.732, 19.687], [1.595, 10.193, 18.251], [7.053, 3.955, 18.351], [1.583, 2.426, 23.451], [8.572, 6.526, 19.727], [5.083, 7.674, 23.449], [8.903, 5.062, 18.32], [8.504, 2.575, 17.831], [10.336, 5.012, 22.343], [3.334, 6.378, 23.819], [1.588, 6.422, 21.861], [10.332, 8.822, 23.874], [3.333, 10.259, 22.348], [10.258, 9.191, 18.473], [6.833, 6.382, 23.818], [6.834, 8.823, 23.875], [8.584, 1.18, 21.866], [1.746, 1.204, 19.7], [1.585, 3.893, 22.057], [10.292, 5.316, 20.346], [3.335, 3.573, 23.874], [3.334, 5.011, 22.344], [8.583, 7.678, 23.445], [5.085, 2.428, 23.448], [3.336, 1.131, 23.818], [8.662, 1.407, 19.682], [1.58, 1.173, 21.868], [6.711, 5.288, 19.945], [1.145, 7.657, 17.97], [6.834, 10.265, 22.35], [10.373, 3.637, 17.823], [10.361, 0.028, 20.181], [6.823, 4.746, 16.571], [8.584, 2.427, 23.452], [5.658, 0.508, 18.052], [10.433, 2.482, 19.517], [6.838, 1.133, 23.826], [4.546, 5.735, 17.939], [3.34, 5.275, 20.198], [1.366, 6.475, 19.743], [2.645, 1.807, 15.815], [6.515, 3.367, 14.938], [6.787, 7.778, 20.054], [5.272, 1.356, 15.419], [10.199, 7.791, 19.959], [5.085, 8.264, 18.214], [8.774, 0.304, 15.488], [0.266, 2.374, 15.943], [4.494, 0.609, 13.095], [0.387, 7.098, 15.778], [6.587, 9.541, 16.283], [3.786, 5.324, 13.175], [7.024, 6.937, 16.069], [8.623, 2.766, 14.559], [8.597, 10.451, 18.232], [5.494, 0.98, 9.512], [10.204, 10.432, 13.878], [8.726, 7.291, 14.572]]}, "structure_after_r2SCAN": {"cell_angstrom": [10.5, 10.5, 29.0], "elements": "O O O O O O Si Si O Si Si O Si Si O O O Si O O O O O Si O Si O O O O O O Si O O Si Si Si O Si O O O O Si O O O Si O O Si Si Si O Si O O O Si O Si O O O Si O O O Si O O O Hf O Hf O O Hf O O O O O Hf Hf O O O O O O Hf O Hf O O O O Hf O O O O O O Hf Hf Hf Hf O O Hf O O O Hf Hf O O O Hf O O O Hf Hf Hf O Hf O O O Hf Hf O O Hf O O O O O Hf La Ca O O O O La O Ca La O La Ca O O Ca O O", "tags": "010010110101110000001111100001100101110110010101000011100010001111111111211221122212122212112112111122211112121122222122212122222121121112112111111111111111111111", "positions_angstrom": [[6.141, 8.973, 7.419], [2.85, 7.894, 16.204], [9.391, 1.949, 9.178], [10.166, 5.298, 6.372], [1.004, 7.694, 9.924], [6.963, 2.756, 8.531], [8.372, 3.237, 9.37], [0.958, 0.048, 12.846], [1.742, 6.793, 5.6], [4.721, 8.85, 10.661], [8.683, 5.002, 6.979], [8.533, 0.225, 11.174], [7.312, 4.732, 11.792], [5.164, 0.445, 16.148], [5.403, 3.307, 6.573], [3.148, 7.397, 7.777], [1.824, 9.548, 8.102], [3.17, 6.574, 6.373], [3.683, 3.306, 8.551], [4.172, 9.455, 9.168], [10.41, 7.262, 12.365], [7.946, 8.226, 12.088], [2.403, 6.871, 12.17], [3.457, 3.374, 10.242], [4.78, 7.278, 10.344], [0.199, 6.823, 6.123], [8.494, 9.266, 6.695], [4.538, 7.1, 5.644], [6.724, 8.22, 5.123], [1.959, 3.545, 10.855], [2.825, 3.055, 13.3], [7.877, 6.436, 6.757], [0.592, 8.653, 8.689], [4.178, 4.796, 10.676], [10.077, 9.801, 9.172], [9.06, 0.407, 9.688], [1.231, 7.787, 11.571], [7.404, 9.738, 11.895], [7.638, 0.006, 8.933], [8.893, 7.154, 12.883], [6.224, 9.551, 10.704], [3.407, 5.007, 6.624], [8.854, 4.558, 8.552], [3.024, 5.273, 15.652], [5.357, 8.448, 6.062], [8.426, 5.634, 12.5], [4.016, 9.436, 6.404], [0.966, 1.464, 11.975], [8.147, 7.855, 5.913], [7.968, 3.675, 6.293], [6.979, 1.038, 6.585], [7.304, 10.127, 7.406], [1.49, 2.949, 12.357], [5.262, 5.806, 9.998], [6.072, 4.369, 12.737], [4.506, 4.257, 7.54], [0.11, 7.644, 7.525], [5.345, 5.358, 8.453], [3.609, 10.519, 16.364], [3.329, 9.028, 7.852], [9.567, 7.525, 5.145], [6.842, 2.643, 6.921], [7.986, 3.478, 10.904], [6.817, 0.012, 13.136], [3.954, 9.422, 11.868], [9.922, 3.429, 14.564], [4.243, 2.112, 10.836], [2.161, 0.262, 13.908], [6.73, 5.643, 10.569], [3.851, 6.639, 16.066], [1.314, 9.384, 11.761], [0.326, 3.759, 13.18], [10.052, 3.942, 23.454], [2.851, 9.483, 17.988], [10.057, 9.386, 16.114], [10.05, 10.633, 21.929], [4.8, 9.515, 21.642], [1.176, 5.783, 17.739], [4.774, 7.246, 19.393], [4.8, 6.793, 21.442], [4.801, 4.263, 21.632], [6.548, 3.944, 23.452], [3.032, 2.973, 19.572], [8.3, 9.518, 21.636], [4.86, 1.976, 19.351], [6.55, 5.382, 21.922], [10.053, 6.749, 23.394], [10.048, 1.5, 23.406], [6.623, 2.97, 19.579], [1.299, 9.513, 21.637], [1.504, 3.197, 17.577], [10.085, 4.64, 15.652], [1.299, 8.041, 23.026], [3.169, 0.403, 19.544], [3.012, 4.505, 18.109], [8.301, 4.268, 21.64], [4.77, 3.531, 17.857], [4.916, 6.858, 14.87], [8.169, 8.389, 17.747], [6.657, 9.697, 18.245], [4.808, 1.542, 21.445], [8.3, 6.795, 21.44], [3.047, 9.189, 23.456], [6.587, 10.949, 19.839], [2.937, 8.146, 19.577], [1.263, 10.953, 17.76], [6.703, 4.428, 17.987], [1.3, 2.794, 23.031], [8.287, 7.039, 19.354], [4.8, 8.042, 23.029], [8.449, 5.768, 17.778], [8.281, 3.186, 17.634], [10.052, 5.38, 21.923], [3.051, 6.746, 23.398], [1.305, 6.79, 21.44], [10.048, 9.19, 23.453], [3.05, 10.627, 21.928], [9.978, 9.651, 18.114], [6.55, 6.75, 23.397], [6.551, 9.191, 23.455], [8.301, 1.548, 21.445], [1.346, 1.799, 19.285], [1.302, 4.261, 21.636], [10.047, 5.622, 19.772], [3.052, 3.94, 23.453], [3.051, 5.379, 21.923], [8.299, 8.045, 23.024], [4.802, 2.796, 23.027], [3.053, 1.498, 23.397], [8.352, 1.862, 19.301], [1.296, 1.541, 21.448], [6.444, 5.709, 19.619], [1.102, 8.392, 17.862], [6.55, 10.633, 21.93], [10.038, 4.386, 17.822], [10.077, 0.466, 19.788], [6.475, 4.992, 16.14], [8.301, 2.795, 23.031], [5.532, 1.019, 17.647], [10.134, 2.955, 19.317], [6.555, 1.5, 23.405], [4.395, 6.228, 17.589], [3.026, 5.645, 19.768], [1.171, 7.012, 19.385], [2.23, 1.842, 15.634], [6.442, 3.395, 14.736], [6.584, 8.214, 19.71], [5.091, 1.574, 15.001], [9.942, 8.203, 19.629], [4.824, 8.827, 18.061], [8.693, 0.45, 15.048], [0.045, 2.088, 15.272], [4.244, 0.785, 12.961], [0.572, 7.41, 15.655], [6.36, 9.845, 16.031], [3.767, 5.472, 13.274], [7.063, 7.139, 15.812], [8.454, 2.912, 14.197], [8.362, 10.983, 17.804], [5.497, 0.984, 9.575], [10.016, 10.191, 13.433], [8.83, 7.349, 14.465]]}, "run_times": ["melt and quench of 2 cells with the learned potential PET-MAD, 64 runs (162 atoms): 2,109 to 5,651 s each on 4 vCPUs (AMD EPYC, Intel Xeon).", "r²SCAN relaxation, 128 runs (162 atoms): 99 to 1,797 s each on 16 vCPUs (AMD EPYC, Intel Xeon).", "HSE06 single point, 4 runs (162 atoms): 420 to 709 s each on 16 vCPUs (AMD EPYC)."]}